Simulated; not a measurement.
{"formula": "BaAg2CuF6", "space_group": "P2_1/c", "property": "refractive index and optical absorption", "method": {"name": "r²SCAN by independent particles, moved to HSE06's gap, without excitons, local fields, phonons or spin–orbit coupling", "program": "dft", "known_error": "We have no test on magnets, and in our tests on 54 other crystals with direct gaps over 1.2 eV, it missed the refractive index measured below the gap by 3% on average."}, "notes": ["The onsets share the error of HSE06's gap. In our tests on 44 magnetic insulators of 3d metals, HSE06 missed the measured gap, mostly an edge of absorption, by 0.7 eV on average, and was usually too wide.", "The remaining notes are on the crystal's structure and ground state.", "r²SCAN can choose the wrong magnetic order, or give one to a crystal that really has none."], "caution": "Some of these results are doubtful; see the notes after them.", "values": {"refractive_index_at_long_wavelengths": 1.61, "electronic_permittivity": 2.59, "refractive_index_at_589_nm": 1.63, "refractive_index_at_589_nm_by_polarisation": {"at 58° from a": 1.6, "along b": 1.64, "at 30° from c": 1.65}, "birefringence_at_long_wavelengths": 0.039, "birefringence_at_589_nm": 0.044, "abbe_number": 46, "onset_of_direct_absorption_at_1_per_μm_eV": 3.78, "onset_above_band_gap_eV": 0.12, "onset_of_direct_absorption_at_10_per_μm_eV": 7.07, "direct_absorption_at_589_nm_per_μm": 0, "efficiency_of_an_ideal_solar_cell_0.5_μm_thick_by_direct_absorption_percent": 0.3}, "structure": {"cell": {"a": 6.012, "b": 5.912, "c": 9.976, "beta": 118.35}, "sites": [["Ag", "4e", 0.2866, 0.044, 0.7638], ["Ba", "2a", 0, 0, 0], ["Cu", "2d", 0.5, 0, 0.5], ["F", "4e", 0.1071, 0.1115, 0.278], ["F", "4e", 0.3354, 0.6885, 0.0787], ["F", "4e", 0.4197, 0.242, 0.0867]], "relaxed_in": "r²SCAN", "starting_structure": "a calculated one from the Alexandria database"}, "ground_state": {"method": "r²SCAN", "program": "dft", "energy_above_hull_meV_per_atom": 81, "magnetic_order": "ferromagnetic", "kind_of_order_is_decided_in_this_method": false}, "notes_on_the_results": {"notes": ["Every transition is moved up by 2.17 eV, which makes the least direct gap 3.74 eV, as in HSE06. The band gap in HSE06 is 3.66 eV, and without a phonon or the flip of a spin nothing is absorbed between the two.", "The transition across r²SCAN's least direct gap, at Γ, is forbidden or nearly so: its Kane energy 2|p|²/m is under 0.01 eV. No transition at that point up to 3.0 eV higher has a mean Kane energy of 1 eV.", "The polarisations' onsets lie close together: their spread, from where one reaches 1 per μm to where all do, is 0.04 eV.", "Up to 11 eV, the mean ε₂, smoothed by 0.1 eV, has peaks of 0.34 at 4.6 eV, 1.4 at 7.5 eV, 1.9 at 8.7 eV and 1.8 at 10.1 eV.", "The shift exceeds the gap that it corrects, so the strength of the absorption near the edge is uncertain. Where that absorption is strong, the index is uncertain too, even at long wavelengths. In a magnet one shift for all transitions is crude, and those within an ion's own shell, which colour many such crystals, are missing.", "The remaining notes are on the crystal's structure and ground state.", "The magnetic order is undecided, since the lowest states are too close to rank with confidence.", "The gap depends on the order: in r²SCAN and on the same k-points, another state, with opposed spins and no net moment, has a gap that is 0.08 eV wider.", "Without a U, the gap in r²SCAN of a compound with moments on an open d shell can be several times too narrow."]}, "run_times": {"this_property": ["HSE06 single point with band energies (20 atoms, 24 k-points, bands at 4 k-points, spin-polarised): 52 s on 16 vCPUs (AMD EPYC).", "r²SCAN single point with independent-particle optics (20 atoms, 144 k-points, 36-point k-mesh for the optics, 185 bands, k·p interpolation between the k-points, spin-polarised): 58 s on 16 vCPUs (AMD EPYC).", "r²SCAN single point with independent-particle optics (20 atoms, 144 k-points, 1 k-point for the optics, 40 empty bands, spin-polarised): 74 s on 16 vCPUs (AMD EPYC).", "Together these used 49 vCPU-minutes."]}}